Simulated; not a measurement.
{"formula": "MnV2Se2S2", "space_group": "C2/m", "property": "lattice thermal conductivity", "of": {"temperature_K": 300}, "method": {"name": "the phonons' Boltzmann equation with three-phonon, four-phonon and isotope scattering but none by spins, and wave-like tunnelling between branches, on forces from r²SCAN", "program": "The DFT code, phono3py 4.13 and FourPhonon 1.3, with our own scripts for the force constants", "known_error": "In our test of r²SCAN near 300 K on 44 crystals that are bonded in three dimensions, it lay typically 13% above single crystals' measured values and 50% above polycrystals', and one in ten was off by a factor of 2. None of those was a metal or a magnet, or held hydrogen."}, "notes": ["The crystal is taken as perfectly ordered, and any mixing of its elements on one kind of site, as in a solid solution, would usually lower the conductivity, and greatly if their masses differ widely.", "The conductivity is a mean over directions, for the perfect lattice as it is at 0 K, whether or not that survives to this temperature.", "The force constants were fitted to the forces in 206 randomly displaced supercells, without the long-range forces of Born charges, for which the crystal's gap in r²SCAN is too narrow.", "The forces are those of the ferrimagnetic state that was calculated, at 0 K. Heat that the spins carry is left out, and so is their scattering of phonons. That scattering would lower the lattice's part, above all where the spins are disordered. In our test at 300 K, MnF₂, MnO and MnTe, and NiO and Fe₂O₃ with a U, came out at 0.7 to 1.4 times their measured conductivities, but Cr₂O₃ at 3.4 times.", "The strongest bonds set the cubic forces' share, which says little of a loosely held atom.", "The carriers' medians are weighted by the heat that each mode carries, and that of the free path needn't be the product of the other two. These medians follow whichever modes still carry the heat, so more scattering can raise them.", "The carriers' speed along a direction is only its part that way, and the figures that name no direction are of the mean.", "Branches are counted from the lowest at each wavevector.", "The phonons' mesh has 1,530 wavevectors, and a listed mode's share of the heat is that of all its equivalent wavevectors together. The modes nearest Γ also stand for the longer waves that the mesh misses, so their shares, and those of the lowest frequencies, depend on the mesh.", "Tunnelling between branches is in the conductivity, and is left out of the shares of the heat and of the medians.", "The heat capacity and the diffusivity too are the vibrations' alone.", "Wavevectors q are in the reciprocal axes of the conventional cell.", "The remaining notes are on the crystal's structure and ground state.", "r²SCAN can choose the wrong magnetic order, or give one to a crystal that really has none."], "caution": "The crystal's structure or ground state is in some doubt; see the notes after the results.", "structure": {"cell": {"a": 13.072, "b": 3.572, "c": 6.083, "beta": 113.93}, "sites": [["Mn", "2a", 0, 0, 0], ["V", "4i", 0.2543, 0, 0.2806], ["Se", "4i", 0.118, 0, 0.4681], ["S", "4i", 0.3564, 0, 0.0077]], "relaxed_in": "r²SCAN", "starting_structure": "a calculated one from the Open Quantum Materials Database"}, "values": {"conductivity_W_per_m_K": 3.9, "conductivity_by_axis_W_per_m_K": {"a": 3.0, "b": 5.0, "c": 4.1}, "principal_conductivities_W_per_m_K": [2.5, 4.1, 5.0], "isotopically_pure_conductivity_W_per_m_K": 3.9, "conductivity_in_100_nm_grains_W_per_m_K": 2.9, "conductivity_by_axis_within_one_100_nm_grain_W_per_m_K": {"a": 2.1, "b": 4.0, "c": 2.9}, "frequency_below_which_heat_is_carried_in_100_nm_grains_cm-1": {"50%": 74, "90%": 212}, "percent_of_heat_by_the_lowest_three_branches_in_100_nm_grains": 69, "lattice_thermal_diffusivity_mm2_per_s": 1.9, "isochoric_heat_capacity_MJ_per_m3_K": 2.06, "heat_carriers": {"median_free_path_nm": 21, "median_speed_km_per_s": 2.8, "median_lifetime_ps": 7.4, "percent_of_heat_capacity_that_carries_half_the_heat": 1.2}, "heat_carriers_along_the_best_direction": {"median_speed_km_per_s": 1.9, "median_lifetime_ps": 5.7, "percent_of_heat_capacity_that_carries_half_the_heat": 1.5}, "heat_carriers_along_the_worst_direction": {"median_speed_km_per_s": 1.9, "median_lifetime_ps": 9.7, "percent_of_heat_capacity_that_carries_half_the_heat": 0.41}, "frequency_below_which_heat_is_carried_cm-1": {"50%": 65, "90%": 159}, "percent_of_heat_by_frequency_cm-1": {"0 to 25": 8, "25 to 50": 29, "50 to 75": 26, "75 to 100": 13, "100 to 125": 7, "125 to 150": 6, "150 to 175": 3, "175 to 200": 1, "200 to 225": 2, "225 to 250": 3, "over 250": 4}, "percent_of_heat_by_branch": {"1": 19, "2": 30, "3": 28, "4": 3, "5": 3, "6": 3, "7 to 21": 14}, "modes_that_carry_the_most_heat": [{"branch": 3, "at": "q = (0, 1/17, 0)", "equivalent_wavevectors": 2, "frequency_cm-1": 29, "speed_km_per_s": 5.3, "lifetime_ps": 49, "percent_of_heat": 2.7}, {"branch": 3, "at": "q = (1/5, 0, −1/9)", "equivalent_wavevectors": 2, "frequency_cm-1": 37, "speed_km_per_s": 5.4, "lifetime_ps": 35, "percent_of_heat": 2.2}, {"branch": 3, "at": "q = (1/5, 0, 0)", "equivalent_wavevectors": 2, "frequency_cm-1": 27, "speed_km_per_s": 4.8, "lifetime_ps": 45, "percent_of_heat": 2.0}, {"branch": 3, "at": "q = (0, 0, 1/9)", "equivalent_wavevectors": 2, "frequency_cm-1": 36, "speed_km_per_s": 5.3, "lifetime_ps": 31, "percent_of_heat": 1.9}, {"branch": 3, "at": "q = (0, 1/17, 1/9)", "equivalent_wavevectors": 4, "frequency_cm-1": 46, "speed_km_per_s": 5.2, "lifetime_ps": 18, "percent_of_heat": 1.7}, {"branch": 3, "at": "q = (1/5, 1/17, −1/9)", "equivalent_wavevectors": 4, "frequency_cm-1": 45, "speed_km_per_s": 5.1, "lifetime_ps": 17, "percent_of_heat": 1.6}, {"branch": 2, "at": "q = (1/5, 1/17, −1/9)", "equivalent_wavevectors": 4, "frequency_cm-1": 29, "speed_km_per_s": 3.3, "lifetime_ps": 39, "percent_of_heat": 1.6}, {"branch": 1, "at": "q = (1/5, 1/17, 0)", "equivalent_wavevectors": 4, "frequency_cm-1": 23, "speed_km_per_s": 2.9, "lifetime_ps": 44, "percent_of_heat": 1.3}], "heat_capacity_weighted_anharmonic_linewidth_percent_of_frequency": 2.2, "cubic_forces_at_classical_thermal_displacements_percent_of_harmonic": 17, "four_phonon_percent_of_heat_carrying_phonons_scattering": 8, "tunnelling_percent_of_conductivity": 5}, "ground_state": {"method": "r²SCAN", "program": "dft", "energy_above_hull_meV_per_atom": 37, "magnetic_order": "ferrimagnetic", "kind_of_order_is_decided_in_this_method": false}, "notes_on_the_results": {"notes": ["The direction of the lowest principal value lies 8° from the normal to b and c.", "The conductivity would be 9% higher without four-phonon scattering, and unchanged in the relaxation-time approximation.", "Our own correction for the longest sound waves, which phono3py's mesh samples poorly, gives 10% of the conductivity.", "The grains' walls are taken to scatter every phonon. The conductivity in grains includes 0.18 W/(m K) of tunnelling, which was calculated again with the walls' scattering added to the modes' widths. The values by axis within one grain include tunnelling.", "Tunnelling isn't calculated again for the mean values without four-phonon scattering and with one isotope of each element, but is held at 0.18 W/(m K).", "By the fitted force constants, the lowest optical mode at Γ is 85 cm⁻¹, moving the atoms mostly along b, with 82% of its kinetic energy on Mn and 13% on Se; and the lowest mode of the waves that double the cell, at the zone-boundary point q = (1, 0, 0), is 43 cm⁻¹, moving the atoms mostly along b, with 55% of its kinetic energy on Se, 32% on V and 13% on S. A mode can be low because its atoms are heavy, so these shares needn't show which atom is held most loosely.", "A separate calculation of its harmonic spectrum, by frozen waves, found no imaginary mode at its own wavevectors.", "The remaining notes are on the crystal's structure and ground state.", "The magnetic order is undecided, since the lowest states are too close to rank with confidence.", "The gap depends on the order: in r²SCAN and on the same k-points, another state, with opposed spins and no net moment, has a gap that is 0.15 eV wider.", "Calculated moments can open a gap as narrow as this crystal's in one that is really a metal, as r²SCAN's do in TaSe₂, though a real gap may also be wider."]}, "run_times": {"this_property": ["Drawing of randomly displaced supercells: 1 s on 4 vCPUs (AMD EPYC).", "r²SCAN single point, 210 runs (spin-polarised): from 11 s (21 atoms, 36 k-points) to 2.8 min (35 atoms, 36 k-points) on 16 vCPUs, summing to 2.6 h.", "phono3py and FourPhonon, phonon Boltzmann transport with three-phonon scattering and randomly sampled four-phonon processes, after a fit of force constants to given forces (7 atoms, 1,530 three-phonon q-points): 5.2 min on 16 vCPUs (AMD EPYC).", "Together these used 42 vCPU-hours."]}}